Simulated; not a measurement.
{"formula": "Rb2NiO2", "space_group": "I4/mmm", "property": "phonon spectrum", "method": {"name": "harmonic phonons by finite displacements in r²SCAN+U", "program": "The DFT code for the forces and phonopy 4.13 for the interpolation, with our own scripts for the force constants and sums", "known_error": "In our tests of r²SCAN on magnetic insulators, mostly with a U, the highest optical frequency at Γ, without any longitudinal shift, was typically 1% from the measured one and at worst 35% (17 crystals), and the entropy, which lacks the spins' part, up to 22% too low (4)."}, "notes": ["The force constants are from frozen waves at 8 distinct wavevectors, on a superlattice that is at least 11 Å across.", "Its magnetic state has less symmetry than its space group, as has any distortion that comes with it, which can split modes, and where it makes two kinds of one named point, the softer is listed.", "The LO–TO splitting is from Born charges and ε∞ found by perturbation theory with PBEsol+U, on the crystal as relaxed in PBEsol+U, with a U of 6.2 eV on Ni, so the longitudinal modes and the highest frequency are less sure than the rest.", "The optical frequencies at Γ are without the shift of the longitudinal modes.", "The sums over the modes are given whether or not the crystal survives to each temperature, and leave out anharmonicity, thermal expansion and the spins' part.", "An instability between the calculated wavevectors could be missed, as could a weak one to a uniform strain.", "The Debye temperature is that of a Debye spectrum with the same mean frequency, and can lie far from the usual one, which rests on the sound waves.", "The dispersion's lines are in the reciprocal axes of the conventional cell, and run from Γ up to the wave that doubles the primitive cell. A point with * is interpolated, which is least sure for the lowest branches, and can make a real mode imaginary. At ζ = 0 the longitudinal modes have their shift for that direction. The moments make some equivalent directions unlike. Each line is only one of those, and its indices don't say which.", "Wavevectors q are in the reciprocal axes of the conventional cell.", "The remaining notes are on the crystal's structure and ground state.", "In our tests on oxides, the gap in r²SCAN with a U missed measured ones by 0.5 eV on average, and was about as often too wide as too narrow.", "r²SCAN+U can choose the wrong magnetic order, or give one to a crystal that really has none."], "caution": "The crystal's structure or ground state is in some doubt; see the notes after the results.", "values": {"has_imaginary_modes": false, "highest_frequency_cm-1": 887, "optical_frequencies_at_gamma_cm-1": [60, 60, 99, 114, 114, 121, 143, 143, 223, 223, 733, 834], "highest_longitudinal_frequency_at_gamma_cm-1": 887, "frequencies_at_zone_boundary_cm-1": {"q = (0, 0, 1)": [38, 38, 39, 39, 90, 100, 117, 117, 117, 142, 142, 225, 225, 743, 884], "q = (1/2, 1/2, 0)": [50, 60, 73, 75, 85, 99, 110, 118, 121, 156, 161, 226, 232, 711, 830], "q = (1/2, 0, 1/2)": [59, 71, 72, 73, 83, 100, 110, 118, 126, 147, 208, 229, 258, 721, 832]}, "dispersion_cm-1": {"(ζ, 0, 0)": {"ζ = 0": [0, 0, 0, 60, 60, 99, 114, 121, 143, 143, 144, 223, 272, 733, 834], "ζ = 1/4*": [29, 44, 63, 68, 79, 90, 109, 121, 140, 146, 175, 225, 267, 727, 830], "ζ = 1/2*": [61, 72, 73, 74, 80, 100, 104, 122, 126, 147, 208, 229, 258, 721, 832], "ζ = 3/4*": [55, 58, 64, 65, 84, 99, 111, 113, 120, 143, 186, 228, 241, 729, 859], "ζ = 1": [38, 38, 39, 39, 90, 100, 117, 117, 117, 142, 142, 225, 225, 743, 884]}, "(ζ, ζ, 0)": {"ζ = 0": [0, 0, 0, 60, 60, 99, 114, 121, 143, 143, 144, 223, 272, 733, 834], "ζ = 1/8*": [19, 22, 51, 68, 70, 94, 115, 120, 140, 146, 159, 224, 269, 729, 832], "ζ = 1/4*": [38, 39, 74, 84, 84, 89, 116, 120, 127, 153, 176, 225, 257, 722, 830], "ζ = 3/8*": [48, 54, 75, 77, 95, 100, 115, 115, 117, 159, 167, 226, 240, 714, 830], "ζ = 1/2": [50, 60, 73, 75, 85, 99, 110, 118, 121, 156, 161, 226, 232, 711, 830]}, "(0, 0, ζ)": {"ζ = 0": [0, 0, 0, 60, 60, 99, 114, 114, 143, 143, 162, 223, 223, 733, 887], "ζ = 1/4*": [10, 10, 28, 58, 58, 98, 115, 115, 143, 143, 158, 224, 224, 734, 887], "ζ = 1/2*": [20, 20, 53, 53, 55, 97, 116, 116, 143, 143, 147, 224, 224, 738, 886], "ζ = 3/4*": [29, 29, 47, 47, 80, 95, 116, 116, 131, 142, 142, 225, 225, 742, 885], "ζ = 1": [38, 38, 39, 39, 90, 100, 117, 117, 117, 142, 142, 225, 225, 743, 884]}}, "density_of_states": {"bin_width_cm-1": 50, "percent_of_modes": [5, 35, 25, 8, 11, 3, 0, 0, 0, 0, 0, 0, 0, 0, 7, 0, 6, 1]}, "mean_frequency_cm-1": 210, "mean_frequency_by_element_cm-1": {"Rb": 82, "Ni": 202, "O": 341}, "debye_temperature_of_the_mean_frequency_K": 402, "widest_gap_cm-1": 439, "branch_groups": [{"branches": 11, "range_cm-1": [0, 208], "kinetic_energy_percent": {"Rb": 54, "O": 25, "Ni": 21}}, {"branches": 2, "range_cm-1": [223, 272], "kinetic_energy_percent": {"O": 81, "Ni": 18}}, {"branches": 1, "range_cm-1": [711, 743], "kinetic_energy_percent": {"O": 100}}, {"branches": 1, "range_cm-1": [828, 887], "kinetic_energy_percent": {"O": 66, "Ni": 34}}], "zero_point_energy_meV_per_atom": 39.0, "vibrational_free_energy_meV_per_atom": {"50 K": 38, "100 K": 33, "200 K": 10, "298 K": -24, "600 K": -166, "1000 K": -413}, "vibrational_entropy_J_per_K_mol_atoms": {"50 K": 5.9, "100 K": 15.2, "200 K": 28.1, "298 K": 36.6, "600 K": 52.8, "1000 K": 65.2}, "isochoric_heat_capacity_J_per_K_mol_atoms": {"50 K": 10.0, "100 K": 16.5, "200 K": 20.4, "298 K": 22.0, "600 K": 23.9, "1000 K": 24.5}, "isochoric_specific_heat_at_298_K_J_per_g_K": 0.421, "mean_on_site_force_constant_N_per_m": {"Rb": 38, "Ni": 331, "O": 178}, "rms_displacement_along_one_axis_at_298_K_Å": {"Rb": 0.14, "Ni": 0.128, "O": 0.149}, "rms_displacement_along_one_axis_at_0_K_Å": {"Rb": 0.052, "Ni": 0.052, "O": 0.074}, "rms_displacement_by_axis_at_298_K_Å": {"Rb": {"c": 0.14, "perpendicular to c": 0.139}, "Ni": {"c": 0.124, "perpendicular to c": 0.13}, "O": {"c": 0.127, "perpendicular to c": 0.158}}}, "structure": {"cell": {"a": 4.142, "c": 13.169}, "sites": [["Rb", "4e", 0, 0, 0.3458], ["Ni", "2a", 0, 0, 0], ["O", "4e", 0, 0, 0.1287]], "relaxed_in": "r²SCAN+U (U = 2.4 eV on Ni)", "starting_structure": "a measured one from the Crystallography Open Database"}, "ground_state": {"method": "r²SCAN+U", "program": "dft", "energy_above_hull_meV_per_atom": 0, "magnetic_order": "antiferromagnetic"}, "notes_on_the_results": {"notes": ["The zone's boundary is listed only where a wave doubles the cell. The softest mode there has 84% of its kinetic energy on Rb and 16% on O, and moves the atoms mostly perpendicular to c.", "The forces are those of its calculated antiferromagnetic order at 0 K.", "The remaining notes are on the crystal's structure and ground state.", "Learned potentials relaxed some other structures of this formula and put them higher, and DFT didn't calculate them, so one may still be lower.", "The lowest calculated mixture of competing phases rests on the fitted energy of Ni, with which that metal's compounds are usually off by 0.1 eV for each of its atoms, and seldom by over 0.3. Alloys and other metal-rich compounds of Ni are left out in r²SCAN+U, and one of them might lower the mixture."]}, "run_times": {"this_property": ["r²SCAN+U single point (10 atoms, 96 k-points, spin-polarised): 19 s on 4 vCPUs (AMD EPYC).", "r²SCAN+U single point, 35 runs (spin-polarised): from 12 s (10 atoms, 96 k-points) to 46 s (20 atoms, 48 k-points) on 16 vCPUs (AMD EPYC), summing to 16 min.", "PBEsol+U single point, 2 runs (10 atoms, spin-polarised): 9 s (48 k-points) and 13 s (200 k-points) on 4 vCPUs (AMD EPYC).", "PBEsol+U relaxation (10 atoms, 48 k-points, spin-polarised, 5 steps): 15 s on 4 vCPUs (AMD EPYC).", "PBEsol+U single point with band energies, 2 runs (10 atoms, 200 k-points, spin-polarised): 15 s (bands at 59 k-points) and 19 s (bands at 26 k-points) on 4 vCPUs (AMD EPYC).", "PBEsol+U DFPT permittivity and Born charges with their ground state (10 atoms, 64 k-points, 256-point k-mesh for the field's response in a reduced basis, 768-point k-mesh for the sum of the electric susceptibility, spin-polarised): 2.1 min on 16 vCPUs (AMD EPYC).", "phonopy, phonon spectrum and thermal properties from given force constants (5 atoms): 2 s on 4 vCPUs (AMD EPYC).", "phonopy, phonon density of states from given force constants (5 atoms): 2 s on 4 vCPUs (AMD EPYC).", "phonopy, phonon dispersion from given force constants (5 atoms): 2 s on 4 vCPUs (AMD EPYC).", "Together these used 4.8 vCPU-hours."]}}